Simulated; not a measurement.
{"formula": "Ca3Pd2Zn4", "space_group": "C2/m", "property": "optical response and colour of a metal", "method": {"name": "r²SCAN", "program": "dft", "known_error": "In our tests on 21 metals, its reflectance near 633 nm missed the measured one by 4 percentage points in the median, but by 19 to 28 in copper, TiN and AuAl₂, and in an earlier test by 38 in VN."}, "notes": ["The spectrum is that of independent particles, without local fields or spin–orbit coupling. The free electrons' damping isn't calculated, but taken as 0.1 eV. The transitions between bands are smeared by 0.1 eV, and their lifetimes, which would smooth peaks and dips, are left out.", "A reflectance is a flat surface's at normal incidence, and the colour is that of its mirror reflection in daylight. They and ε are means over polarisations. The film is free-standing and has that mean ε, and the sunlight is AM1.5G. The sphere is far smaller than the wavelength, and a value for a range is a mean over photon energy.", "The lowest plasmon is taken as the first energy at which ε₁ rises through zero with an ε₂ under 2, or under 5 if that zero is sharp. The strongest peak of energy loss can lie far higher. Over 8 eV ε₁ often grazes zero, so the plasmon can be many eV wide, and another zero could have counted. Its energy hasn't been tested against measurement."], "structure": {"cell": {"a": 10.364, "b": 4.487, "c": 8.602, "beta": 110.02}, "sites": [["Ca", "2a", 0, 0, 0], ["Ca", "4i", 0.3607, 0, 0.3124], ["Pd", "4i", 0.3439, 0, 0.6821], ["Zn", "4i", 0.1035, 0, 0.427], ["Zn", "4i", 0.2768, 0, 0.939]], "relaxed_in": "r²SCAN", "starting_structure": "a calculated one from the Alexandria database"}, "values": {"unscreened_plasma_energy_of_free_electrons_eV": 4.6, "least_unscreened_plasma_energy_over_polarisations_eV": 4.19, "polarisation_of_plasmon_and_onset": "in the direction in which the crystal conducts best", "lowest_plasmon_eV": 10.98, "interband_onset_eV": null, "reflectance_percent": {"450 nm": 58, "550 nm": 70, "633 nm": 69, "650 nm": 69}, "permittivity_at_633_nm": {"ε1": -12, "ε2": 12}, "interband_ε2": {"0.5 eV": 84, "0.75 eV": 40, "1 eV": 25, "1.25 eV": 22, "1.5 eV": 19, "2 eV": 11, "3 eV": 5.7, "5 eV": 3.6}, "plasmonic_quality_−ε1/ε2_at_633_nm": 1.0, "colour_CIELAB": {"L*": 87, "a*": -4, "b*": 9, "C*": 9}, "sunlight_absorbed_by_an_opaque_piece_percent": 29, "daylight_through_a_10_nm_film_percent": 38, "width_of_hyperbolic_range_eV": 0.0, "absorption_of_a_small_sphere_in_water_um2_per_um3": {"400 to 700 nm": 31, "700 to 1350 nm": 5.1}, "mean_interband_ε2_from_800_to_2500_nm": 33}, "ground_state": {"method": "r²SCAN", "program": "dft", "energy_above_hull_meV_per_atom": 62, "magnetic_order": "none"}, "notes_on_the_results": {"notes": ["The free electrons' plasma energy is 4.60 eV (5.1 along b, 4.4 along c and 4.2 perpendicular to the bc plane). The plasmon is given for light polarised in the direction in which the crystal conducts best. That polarisation's ε₁ first rises through zero at 6.79 eV, but with an ε₂ of 2.4 that is too damped to count as a plasmon. With such a loss a zero counts only if its width is under a fifth of its energy, and this one's width is 4.57 eV. The lowest zero that is sharp, or has little loss, is the plasmon at 10.98 eV.", "For light polarised in the direction in which the crystal conducts best, the ε₂ of the transitions between bands is already over 1 at 0.3 eV, the lowest energy that is looked at, so no onset is given. A clear window, in which it stays under 1 just above the plasmon, is looked for only where the plasmon lies under 5 eV.", "At 633 nm, by axis, ε is −17 + 11i at 10° from c, −16 + 12i along b and −4.3 + 12i nearly perpendicular to the bc plane. Depending on the polarisation, the reflectance runs from 54 to 78%, a contrast of 24 points.", "The absorption of a small sphere of it in water has no strong, clear peak between 0.5 and 5 eV, but rises to 106 μm² per μm³ by 5 eV. The sphere's plasmon needs ε₁ near −3.5 and a small ε₂.", "From 6.79 eV to 7.13 eV, ε₁ is negative for one polarisation and positive for another, and that is the widest of several such stretches. But to count as hyperbolic it has to be larger in size than ε₂ in both, and no such range is 0.05 eV wide. Within that stretch it comes nearest at 7.04 eV, where ε is −0.14 + 2.6i at 50° from a and 0.13 + 2.4i at 30° from c."]}, "run_times": {"this_property": ["r²SCAN single point with independent-particle optics (9 atoms, 375 k-points, 137 bands, k·p interpolation between the k-points): 57 s on 16 vCPUs (AMD EPYC)."]}}